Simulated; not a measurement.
{"formula": "MgTiZn6", "space_group": "P4/mmm", "property": "optical response and colour of a metal", "method": {"name": "r²SCAN", "program": "dft", "known_error": "In our tests on 21 metals, its reflectance near 633 nm missed the measured one by 4 percentage points in the median, but by 19 to 28 in copper, TiN and AuAl₂, and in an earlier test by 38 in VN."}, "notes": ["The spectrum is that of independent particles, without local fields or spin–orbit coupling. The free electrons' damping isn't calculated, but taken as 0.1 eV. The transitions between bands are smeared by 0.1 eV, and their lifetimes, which would smooth peaks and dips, are left out.", "A reflectance is a flat surface's at normal incidence, and the colour is that of its mirror reflection in daylight. They and ε are means over polarisations. The film is free-standing and has that mean ε, and the sunlight is AM1.5G. The sphere is far smaller than the wavelength, and a value for a range is a mean over photon energy. The dip is the lowest clear local minimum from 390 to 750 nm, and its place is only rough.", "The lowest plasmon is taken as the first energy at which ε₁ rises through zero with an ε₂ under 2, or under 5 if that zero is sharp. The strongest peak of energy loss can lie far higher. Over 8 eV ε₁ often grazes zero, so the plasmon can be many eV wide, and another zero could have counted. Its energy hasn't been tested against measurement."], "structure": {"cell": {"a": 4.032, "c": 7.44}, "sites": [["Mg", "1a", 0, 0, 0], ["Ti", "1b", 0, 0, 0.5], ["Zn", "1c", 0.5, 0.5, 0], ["Zn", "1d", 0.5, 0.5, 0.5], ["Zn", "4i", 0, 0.5, 0.2573]], "relaxed_in": "r²SCAN", "starting_structure": "a calculated one from the Alexandria database"}, "values": {"unscreened_plasma_energy_of_free_electrons_eV": 5.52, "least_unscreened_plasma_energy_over_polarisations_eV": 5.33, "polarisation_of_plasmon_and_onset": "none, as they are those of the mean ε", "lowest_plasmon_eV": 13.21, "interband_onset_eV": null, "reflectance_percent": {"450 nm": 61, "550 nm": 60, "633 nm": 56, "650 nm": 56}, "permittivity_at_633_nm": {"ε1": 0.22, "ε2": 25}, "dip_in_reflectance": {"wavelength_nm": 630, "reflectance_percent": 56}, "interband_ε2": {"0.5 eV": 69, "0.75 eV": 42, "1 eV": 34, "1.25 eV": 33, "1.5 eV": 28, "2 eV": 24, "3 eV": 25, "5 eV": 5.0}, "colour_CIELAB": {"L*": 82, "a*": -2, "b*": -2, "C*": 3}, "sunlight_absorbed_by_an_opaque_piece_percent": 36, "daylight_through_a_10_nm_film_percent": 16, "width_of_hyperbolic_range_eV": 0.0, "absorption_of_a_small_sphere_in_water_um2_per_um3": {"400 to 700 nm": 9.4, "700 to 1350 nm": 4.9}, "mean_interband_ε2_from_800_to_2500_nm": 38}, "ground_state": {"method": "r²SCAN", "program": "dft", "energy_above_hull_meV_per_atom": 71, "magnetic_order": "none"}, "notes_on_the_results": {"notes": ["The free electrons' plasma energy is 5.52 eV (5.3 across c and 5.9 along c). The mean ε₁ first rises through zero at 1.94 eV, but with an ε₂ of 25 that is too damped to count as a plasmon. The lowest zero that is sharp, or has little loss, is the plasmon at 13.21 eV.", "The mean ε₂ of the transitions between bands is already over 1 at 0.3 eV, the lowest energy that is looked at, so no onset is given. A clear window, in which it stays under 1 just above the plasmon, is looked for only where the plasmon lies under 5 eV.", "At 633 nm, by axis, ε is 6.2 + 21i across c and −12 + 32i along c. Depending on the polarisation, it reflects 50% across c and 68% along c, a contrast of 18 points.", "The absorption of a small sphere of it in water has no strong, clear peak between 0.5 and 5 eV, but rises to 59 μm² per μm³ by 5 eV. The sphere's plasmon needs ε₁ near −3.5 and a small ε₂.", "From 1.66 eV to 2.42 eV, ε₁ is negative for one polarisation and positive for another, and that is the widest of several such stretches. But to count as hyperbolic it has to be larger in size than ε₂ in both, and no such range is 0.05 eV wide. Within that stretch it comes nearest at 2.08 eV, where ε is 8.1 + 23i across c and −12 + 31i along c."]}, "run_times": {"this_property": ["r²SCAN single point with independent-particle optics (8 atoms, 486 k-points, 92 bands, k·p interpolation between the k-points): 67 s on 4 vCPUs (AMD EPYC)."]}}